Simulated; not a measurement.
{"formula": "AgCu4F8", "space_group": "C2/m", "property": "relaxed structure and formation energy", "method": {"name": "r²SCAN+U (U = 3 eV on Cu)", "program": "dft", "known_error": "On oxides, oxysalts and halides of mono- and divalent Cu in our tests, each left out of the fit of its elements' energies, it missed measured formation enthalpies by 0.02 eV per atom on average. Its competing phases and elements may have used one too. Put on one zero, their energies agreed within 0.13 meV per atom in nine of ten, but about one magnetic run in fifty ended in another state."}, "notes": ["A learned potential took the relaxation's first steps, and DFT finished it. No distortion of lower symmetry was looked for, except any that an order of spins or orbitals brings, so the crystal may be unstable against one.", "The hull is built from a list of measured and predicted phases of these elements, in the same method. Most of those were relaxed by a learned potential and then loosely by DFT, which in a few left the potential's cell as it was.", "The energies of the metals with a U, and of O₂, F₂ and Cl₂, each have a shift that is fitted to measured formation enthalpies.", "The states at the Fermi level are averaged over about 0.1 eV.", "A label such as Cu1 counts that element's sites, in the structure's order.", "The formation energy is relative to fcc Ag, Cu's fitted energy and F₂'s fitted energy.", "Our list of phases has no other structure of this formula, so none was compared.", "r²SCAN+U can choose the wrong magnetic order, or give one to a crystal that really has none."], "caution": "Some of these results are doubtful; see the notes after them.", "values": {"formation_energy_eV_per_atom": -1.588, "energy_above_hull_meV_per_atom": 146, "band_gap_eV": 0.0, "states_at_fermi_level_per_eV_per_atom": 0.9, "unenhanced_sommerfeld_coefficient_mJ_per_K2_per_mol_of_atoms": 2.12, "density_g_per_cm3": 4.5, "volume_Å3_per_atom": 14.6, "magnetic_order": "ferromagnetic", "kind_of_order_is_decided_in_this_method": false, "net_moment_μB_per_formula_unit": 3.0, "dimensions_of_bonding": 3, "is_polar": false, "nearest_neighbours_Å": {"Cu–F": 1.96, "Ag–F": 2.48}, "neighbours": {"Ag": "6 F (2 at 2.48 and 4 at 2.49 Å) and 2 Cu at 2.95 Å [AgF₆ octahedron, angles 70 to 110°]", "Cu1": "6 F (2 at 1.96, 2 at 1.97 and 2 at 2.37 Å) [CuF₆ octahedron, uneven bonds, angles 81 to 99°]", "Cu2": "6 F at 1.96 to 2.48 Å and 1 Ag at 2.95 Å [CuF₆ octahedron, uneven bonds, angles 80 to 103°]", "F1": "3 Cu (2 at 1.97 and 1 at 2.48 Å, the nearest two 99° apart) and 1 Ag at 2.48 Å", "F2": "3 Cu (2 at 1.96 and 1 at 2.22 Å, the nearest two 98° apart)", "F3": "3 Cu (1 at 1.96, 1 at 2.01 and 1 at 2.37 Å, the nearest two 98° apart) and 1 Ag at 2.49 Å"}, "shortest_distances_of_other_pairs_Å": {"Cu–Cu": 2.95}, "lowest_mixture_of_other_formulas": [{"formula": "CuF2", "space_group": "P2_1/c", "share_of_atoms": 0.923, "formation_energy_eV_per_atom": -1.878, "structure_is_from": "the Materials Project"}, {"formula": "Ag", "share_of_atoms": 0.077}], "energy_above_that_mixture_meV_per_atom": 146}, "structure": {"cell": {"a": 11.101, "b": 5.937, "c": 7.5, "beta": 129.83}, "sites": [["Ag", "2a", 0, 0, 0], ["Cu", "4h", 0, 0.2519, 0.5], ["Cu", "4i", 0.2695, 0, 0.0077], ["F", "4i", 0.0116, 0, 0.3414], ["F", "4i", 0.4857, 0, 0.6576], ["F", "8j", 0.2332, 0.2408, 0.1577]], "relaxed_in": "r²SCAN+U (U = 3 eV on Cu)", "before_relaxation": {"source": "a calculated one from the Alexandria database", "space_group": "C2/m", "cell": {"a": 11.144, "b": 6, "c": 7.402, "beta": 125.74}, "sites": [["Ag", "2a", 0, 0, 0], ["Cu", "4h", 0, 0.2529, 0.5], ["Cu", "4i", 0.2683, 0, 0.0083], ["F", "4i", 0.0118, 0, 0.3386], ["F", "4i", 0.4943, 0, 0.6706], ["F", "8j", 0.2282, 0.2433, 0.1546]]}}, "notes_on_the_results": {"notes": ["Through its 6 F, Ag shares faces with 2 Cu, and corners with 12 Cu. Through its 6 F, Cu1 shares edges with 6 Cu, and corners with 4 Ag. Through its 6 F, Cu2 shares a face with 1 Ag, edges with 6 Cu, and corners with 2 Ag.", "The magnetic order is undecided, since the lowest states are too close to rank with confidence.", "Occupations of the d shells' natural orbitals, out of 1 for each spin, with U = 3 eV on Cu: Cu1, majority 1.00 × 3, 0.99 × 2 and minority 1.00 × 3, 0.99, 0.35; Cu2, majority 1.00 × 3, 0.99 × 2 and minority 1.00 × 3, 0.99, 0.46.", "The electrons with a U may settle in several states, and this is the lowest that a search found in this cell.", "Its Fermi level lies less than 0.1 eV above a gap of about 1.8 eV, with 1 electron between them for every 13 atoms.", "The crystal comes out as a metal with its U, which suits insulators: a U favours moments, and an order of charges or orbitals that would open a gap can be missed."]}, "run_times": {"relaxation_and_ground_state": ["The learned potential PET-MAD, first guess at the structure, which DFT may not use (13 atoms): 9 s on 4 vCPUs (AMD EPYC).", "r²SCAN+U single point, 5 runs (13 atoms): from 7 s (36 k-points, spin-polarised, light settings) to 25 s (48 k-points, spin-polarised) on 4 vCPUs (AMD EPYC), summing to 77 s.", "r²SCAN+U single point, 18 runs (spin-polarised): from 8 s (13 atoms, 144 k-points, light settings) to 93 s (26 atoms, 288 k-points) on 16 vCPUs (AMD EPYC), summing to 8.9 min.", "r²SCAN+U search for the lowest filling of the orbitals, 2 runs (13 atoms, 16 k-points, spin-polarised, light settings): 9 s to 4.3 min each on 4 vCPUs (AMD EPYC).", "r²SCAN+U relaxation, 3 runs (spin-polarised): from 30 s (13 atoms, 245 k-points, 2 steps) to 50 s (26 atoms, 120 k-points, 6 steps) on 16 vCPUs (AMD EPYC), summing to 2.1 min.", "r²SCAN+U single point with band energies, 2 runs (13 atoms, 576 k-points, spin-polarised): 28 s (bands at 12 k-points) and 51 s (bands at 320 k-points) on 16 vCPUs (AMD EPYC).", "Together these used 3.7 vCPU-hours."]}}